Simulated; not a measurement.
{"formula": "Rb2NpBr4F2", "space_group": "C2/m", "property": "refractive index and optical absorption", "method": {"name": "r²SCAN+rVV10 by independent particles, moved to HSE06's gap, without excitons, local fields, phonons or spin–orbit coupling", "program": "dft", "known_error": "We have no test on magnets, and in our tests on 54 other crystals with direct gaps over 1.2 eV, it missed the refractive index measured below the gap by 3% on average."}, "notes": ["In a magnet one shift for all transitions is crude, and those within an ion's own shell, which colour many such crystals, are missing. With Np, spin–orbit coupling could lower the edge by anything from almost nothing to about 1.2 eV, and no value from this spectrum is corrected for that. If p, d or f levels of Np form a band edge, spin–orbit coupling mixes them, which can brighten a weak or forbidden transition, though not one that parity forbids, and can shrink the spread between polarisations. r²SCAN+rVV10 misplaces the f levels of Np, so the transitions from or to them are unreliable.", "Spin–orbit coupling, which is left out, splits a partly filled f shell, and may change the gap and this spectrum markedly.", "The onsets share the error of HSE06's gap. We have no test on such magnets, and in our tests on four magnetic dioxides of actinides HSE06 missed the measured gap by 0.3 eV on average.", "The remaining notes are on the crystal's structure and ground state.", "A partly filled 5f shell has several states in r²SCAN, and a calculation can end in one that is up to 0.1 eV per atom above the lowest, with another gap and another ranking of the magnetic orders.", "The ground state's moments on neptunium are the spins alone, without the orbital moments that spin–orbit coupling brings. The real moments on neptunium, and their order, may be quite different, or they may vanish.", "r²SCAN puts the filled 5f levels of neptunium too high and the empty ones too low, so the real gap may be much wider than r²SCAN's, as it was by 1.5 to 2 eV in our tests of three dioxides.", "With spin–orbit coupling a gap in r²SCAN+rVV10 is usually too narrow, so it needn't be nearer the real one than the gap without.", "r²SCAN+rVV10 can choose the wrong magnetic order, or give one to a crystal that really has none."], "structure": {"cell": {"a": 11.848, "b": 7.872, "c": 5.85, "beta": 101.69}, "sites": [["Rb", "4i", 0.3309, 0, 0.6747], ["Np", "2a", 0, 0, 0], ["Br", "8j", 0.1056, 0.2591, 0.7905], ["F", "4i", 0.1408, 0, 0.2801]], "relaxed_in": "r²SCAN+rVV10", "starting_structure": "a calculated one from the Alexandria database"}, "values": {"refractive_index_at_long_wavelengths": 1.73, "electronic_permittivity": 2.99, "refractive_index_at_589_nm": 1.76, "refractive_index_at_589_nm_by_polarisation": {"at 50° from c": 1.68, "at 38° from a": 1.79, "along b": 1.81}, "birefringence_at_long_wavelengths": 0.119, "birefringence_at_589_nm": 0.138, "abbe_number": 32, "onset_of_direct_absorption_at_1_per_μm_eV": 4.03, "onset_above_band_gap_eV": 0.84, "onset_of_direct_absorption_at_10_per_μm_eV": 5.62, "direct_absorption_at_589_nm_per_μm": 0, "efficiency_of_an_ideal_solar_cell_0.5_μm_thick_by_direct_absorption_percent": 0.2}, "ground_state": {"method": "r²SCAN+rVV10", "program": "dft", "energy_above_hull_meV_per_atom": 35, "magnetic_order": "antiferromagnetic"}, "notes_on_the_results": {"notes": ["Every transition is moved up by 1.42 eV, which makes the least direct gap 3.21 eV, as in HSE06. That is also its band gap, to within 0.02 eV.", "The transition across r²SCAN+rVV10's least direct gap is forbidden or nearly so: its Kane energy 2|p|²/m is under 0.01 eV. No transition at that point up to 3.0 eV higher has a mean Kane energy of 1 eV.", "Direct absorption that is under 1 per μm, but can still matter in a thick piece, begins at the least direct gap of 3.21 eV.", "Some polarisation reaches 1 per μm at 4.01 eV, and at 4.55 eV all of them do, a spread of 0.54 eV. The first polarisation lies at 35° from c and the last at 46° from a, 90° apart.", "Up to 10 eV, the mean ε₂, smoothed by 0.1 eV, has peaks of 2.0 at 5.9 eV, 2.7 at 7.0 eV, 2.1 at 7.7 eV and 3.3 at 9.0 eV.", "Sunlight (AM1.5G) offers 1.1 mA/cm² above the band gap of 3.20 eV, of which a film 500 nm thick on a mirror, with no reflection at its front, absorbs 0.1. With only the radiative loss of a perfect absorber with that gap, a film's efficiency would be 0.2%."]}, "run_times": {"this_property": ["HSE06 single point with band energies, 2 runs (18 atoms, 18 k-points, bands at 6 k-points, spin-polarised): 4.2 to 6.4 min each on 32 vCPUs (AMD EPYC).", "PBEsol+U single point, 2 runs (18 atoms, 6 k-points, spin-polarised): 23 s to 4.4 min each on 4 vCPUs (Intel Xeon).", "PBEsol+U search for the lowest filling of the orbitals (18 atoms, 6 k-points, spin-polarised, light settings): 82 s on 4 vCPUs (AMD EPYC).", "r²SCAN+rVV10 single point with independent-particle optics, 2 runs (18 atoms, 80 k-points, spin-polarised): 2.0 min (1 k-point for the optics, 58 empty bands) and 22 min (118 empty bands, k·p interpolation between the k-points) on 16 vCPUs.", "Together these used 13 vCPU-hours."]}}